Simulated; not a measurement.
{"material": "amorphous Si₆₁Zr₃₉ oxide", "nominal_atomic_percent": {"O": 66.67, "Si": 20.33, "Zr": 13.0}, "how_its_cells_were_made": "The learned potential PET-MAD-S 1.6 cooled 6 melts of about 100 atoms (starting temperature 3700 to 4200 K) at 82 to 93 K/ps, with its pressure corrected to DFT's, to 45% of their starting temperature, and then to 300 K in a few ps. VASP, in r²SCAN+rVV10 without spin, then relaxed each glass's atoms and volume at 0 K. Springs kept the hot anions from pairing. So fast a quench leaves more disorder than a real glass has, and the composition may really crystallise or unmix.", "cell": "Number 6 of 6. One cell's values scatter about the glass's.", "atoms_in_the_cell": {"O": 68, "Si": 21, "Zr": 13}, "structure": {"method": "A learned potential's quench, last relaxed in r²SCAN+rVV10 by our DFT code.", "cubic_cell_side_angstrom": 11.3, "positions_angstrom": {"O": [[5.98, 3.94, 8.92], [9.52, 4.93, 6.47], [5.2, 6.75, 0.03], [0.43, 9.06, 4.33], [7.11, 11.28, 4.35], [0.94, 6.72, 3.05], [6.38, 6.57, 2.04], [1.1, 2.65, 9.82], [6.47, 6.55, 9.29], [7.06, 4.04, 6.43], [7.44, 8.77, 8.27], [0.28, 7.29, 10.21], [6.55, 0.71, 1.78], [0.29, 4.13, 7.86], [7.71, 4.69, 10.84], [2.71, 5.22, 5.18], [8.65, 0.61, 7.34], [10.43, 4.74, 2.46], [2.28, 1.73, 1.27], [4.01, 8.14, 1.77], [11.06, 1.61, 7.69], [5.94, 7.87, 4.25], [3.34, 5.6, 8.08], [1.52, 8.29, 0.86], [3.69, 10.77, 0.57], [2.28, 2.42, 7.49], [5.27, 9.36, 9.8], [7.49, 3.18, 2.09], [9.22, 2.67, 4.67], [1.71, 8.09, 7.75], [8.69, 7.35, 1.68], [10.38, 2.31, 1.12], [2.39, 10.53, 2.82], [10.01, 9.53, 0.85], [3.59, 9.95, 7.63], [10.85, 0.17, 9.99], [5.94, 10.57, 7.39], [10.53, 9.26, 9.06], [4.05, 0.87, 6.25], [8.0, 5.6, 4.42], [4.64, 9.91, 5.21], [8.97, 0.77, 2.95], [4.85, 2.73, 2.01], [3.92, 5.46, 2.09], [7.71, 9.71, 2.21], [10.18, 10.86, 5.47], [6.27, 2.49, 11.14], [2.18, 9.6, 9.82], [2.92, 6.95, 10.49], [3.16, 7.89, 4.53], [1.2, 5.51, 0.76], [0.46, 6.28, 6.6], [3.82, 4.19, 10.84], [4.54, 3.39, 6.67], [9.08, 6.78, 8.8], [8.13, 2.43, 9.33], [2.7, 2.64, 4.87], [1.67, 4.13, 2.9], [6.4, 1.79, 7.57], [7.22, 11.21, 9.43], [4.56, 7.52, 6.53], [1.16, 10.66, 7.53], [7.71, 8.54, 11.06], [1.07, 11.01, 0.68], [7.48, 6.59, 6.76], [9.1, 8.55, 4.4], [10.37, 8.74, 6.69], [0.39, 4.0, 5.18]], "Si": [[2.15, 9.6, 8.18], [3.37, 2.31, 6.33], [4.66, 8.29, 5.11], [4.79, 6.72, 1.67], [4.55, 10.7, 6.59], [7.6, 1.15, 8.45], [2.48, 0.08, 1.47], [1.48, 6.9, 11.23], [10.36, 9.24, 5.14], [11.12, 4.79, 6.47], [6.42, 9.91, 8.8], [0.6, 5.35, 2.32], [7.56, 11.25, 2.79], [8.03, 5.26, 5.99], [6.3, 2.28, 1.46], [0.86, 2.65, 8.23], [7.59, 7.17, 8.27], [7.09, 3.41, 10.11], [8.58, 8.89, 1.08], [5.98, 3.32, 7.36], [1.89, 4.02, 4.56]], "Zr": [[3.81, 8.99, 11.08], [9.35, 3.0, 2.69], [1.89, 8.55, 3.1], [3.31, 3.67, 1.35], [0.36, 1.51, 11.25], [10.56, 10.98, 7.86], [10.88, 7.46, 8.19], [7.72, 7.37, 3.59], [4.44, 5.62, 9.65], [7.29, 6.59, 0.09], [8.7, 0.88, 5.18], [0.16, 9.55, 10.82], [2.72, 6.67, 6.54]]}}, "density": {"method": "The volume that VASP's r²SCAN+rVV10 gave after the learned potential's quench.", "known_error": "It was 4% from the measured density (root mean square) in 45 oxide glasses and dense films.", "g_per_cm3": 3.3}, "thermal_conductivity": {"method": "Calculated by the harmonic theory of Allen and Feldman, in r²SCAN+rVV10 without spin, by our plane-wave PAW DFT code. That relaxed the cell's atoms again at its volume, to 0.003 eV/Å, and found its force constants by perturbation theory, at 500 eV and Γ. They were interpolated to 4×4×4 wavevectors, with the long-ranged forces of the Born charges. A mode's diffusivity sums its couplings to the others by the heat flux, and we gave that sum's delta function a Gaussian's standard deviation of 1.3 meV, which is four spacings of the lower half of the modes. The modes have Bose–Einstein statistics, and the structure is frozen at every temperature. Anharmonicity, the long free paths of sound waves, any electrons' heat and a film's interfaces are left out.", "known_error": "It usually reads low, and it failed its check on films. For about 55 bulk oxide glasses at room temperature, it gave a median 0.8 of the measured value, and 0.65 to 1.1 for eight in ten. About a quarter of those were measured as diffusivities, which we multiplied by our own heat capacities. For 19 oxide and nitride films the median was 0.8 too, but that range was 0.5 to 1.6, and it predicted the changes between one laboratory's films no better than assuming none. In–Zn and In–Ga–Zn oxides read 0.45 to 0.75, and no oxide of Hf or Zr could be checked. Other temperatures are nearly unchecked, and the cold values can be much lower still, as Si₃N₄'s was at 100 K.", "at_300_k_w_per_m_k": 0.737, "along_x_y_and_z_at_300_k_w_per_m_k": [0.759, 0.81, 0.644], "by_temperature_w_per_m_k": {"100 K": 0.401, "150 K": 0.535, "200 K": 0.625, "250 K": 0.689, "300 K": 0.737, "400 K": 0.803, "500 K": 0.845, "600 K": 0.871}}, "dielectric_response": {"method": "Perturbation theory in r²SCAN+rVV10 by our DFT code, on a shifted 2×2×2 mesh, with the ions' part from the harmonic modes at Γ. One soft mode can dominate that part in a cell.", "known_error": "These weren't themselves checked against measurements. In 356 oxide cells both constants were a median 2% above those of a method in VASP, whose static constant erred by about 25% against measured oxides. That one was 1.6 to 1.8 times too high for five of nine films with much La or Zr, and only 0.4 to 0.6 of the four highest measured constants, those of Nb₂O₅, SrTa₂O₆, LaLuO₃ and a bismuth borate.", "electronic_dielectric_constant": 2.9, "static_dielectric_constant": 7.59, "mean_born_charges_e": {"O": -1.93, "Si": 3.41, "Zr": 4.58}}, "run_times": ["r²SCAN+rVV10 relaxation, perturbation theory with a field and Allen–Feldman sums in our DFT code (102 atoms): 544 s on 16 vCPUs (AMD EPYC)."]}